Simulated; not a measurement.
{"subject": "Segregation of Ge to the coincidence interface of Ru(0001) with Si-terminated 3C-SiC(111)", "series": ["Guests at the coincidence interface of Ru(0001) with Si-terminated 3C-SiC(111), in which the guest changes", "Ge at the interfaces of Ru (hcp), in which the other material or the faces that meet changes"], "method": "Plane-wave PAW r²SCAN, at a cutoff of 450 eV, with no spin–orbit coupling, zero-point energy or entropy. The periodic cell has 156 sites and one guest for every 0.76 nm² of the interface, 9.4 Å from its images. Its size is fixed, and its second interface, whose atoms are held, is 14.8 Å away across the Ru. The learned potential PET-MAD proposed forms at the interface from 19 starts. r²SCAN relaxed 4 of those forms, mostly the likeliest to be lowest. The perfect crystal, in a cell of 96 sites, was searched likewise. The starts had the guest both on sites and in holes, and an atom that it replaces goes to the perfect crystal. A guest beside a vacancy wasn't tried, and a large one may lie lower there. Nor was it tried on the sites of the SiC or inside that, where it may lie lower. Relaxations ran to 0.015 eV/Å, looser than the program's default, on 6 k-points with a Gaussian smearing of 0.25 eV. Each energy is a single point on 31 k-points, at a smearing of 0.15 eV, with a search for lower electronic states, extrapolated to no smearing. In those the program solves a few k-points and interpolates to the rest, which isn't its default, and the search's trials take a coarser mesh. The other cells' meshes are about as dense. The other methods are such single points on r²SCAN's lowest structures, scaled to their own volume of Ru: PBEsol (390 eV, lengths × 0.9954) and RPBE (390 eV, lengths × 1.0116). Neighbours are an element's atoms up to 1.25 times as far as its nearest. A segregation energy is a form's energy less that of the guest's lowest form in the perfect crystal, so a negative one means that the interface binds it. Whether the guest would dissolve or precipitate isn't tested.", "known_errors": "In our tests on 6 cases at interfaces, twice the area moved the lowest segregation energy by 0.04 eV on average (8% of the mean size, and at most 0.11 eV), and the change in the work of separation by 0.07 eV on average (8% of the mean size, and at most 0.18 eV). Harder searches on other potentials found a form over 0.05 eV lower, in the bulk or at the interface, in none of 20 random cases, and on the faces in 4 of 20. None of those tests had a compound wire or SiO2. ", "lab_check": "Too few measurements could be compared to pass or fail our segregation energies at interfaces. Against the only one, a loosely measured enthalpy at Al's interface with Al₂O₃, r²SCAN bound the guest too weakly, by 57% of the measured size.", "clean_interface": {"method": "r²SCAN", "surface_cells_of_wire_and_partner": [4, 3], "angle_between_their_shortest_lattice_vectors_deg": 30.0, "wire_strain_percent": 0, "partner_principal_strains_percent": [1.4, 1.4], "wire_thickness_A": 14.8, "partner_thickness_A": 10.3, "wire_atoms_in_a_full_layer": 12, "wire_atoms_added_at_the_interface": 0, "wires_outer_layers": [{"atoms": 12, "spacing_from_the_partners_first_layer_A": 2.27}], "pairs_across_the_interface": {"Ru-C": {"shortest_A": 2.71}, "Ru-Si": {"shortest_A": 2.44, "within_3.08_A": {"pairs_per_nm2": 23.7, "mean_A": 2.65}}}, "work_of_separation_J_m2": 4.11, "work_of_parting_one_layer_within_the_wire_J_m2": 5.15, "found_by": "learned potentials' searches over translations and the number of the wire's atoms, with the lowest forms relaxed in r²SCAN. The orientation and termination were chosen, and the interface was kept sharp."}, "in_the_perfect_crystal": [{"form": "in place of Ru", "r²SCAN": {"site_without_the_guest": {"neighbours": "12 Ru at a mean 2.67 Å", "Voronoi_volume_A3": 13.5}, "guest_to_neighbours_A": {"Ru": [2.66, 2.66, 2.66, 2.66, 2.66, 2.66, 2.73, 2.73, 2.73, 2.73, 2.73, 2.73]}, "guest_Voronoi_volume_A3": 13.9, "largest_move_of_the_host_A": 0.03, "guest_Bader_charge_e": 0.19, "guest_Hirshfeld_moment_muB": 0.0}, "PBEsol": {"guest_Hirshfeld_moment_muB": 0.0}, "RPBE": {"guest_Hirshfeld_moment_muB": 0.0}}], "at_the_interface": [{"form": "in place of Ru, 1.0 Å from the plane (the roomiest site)", "such_places_per_nm2": 3.95, "r²SCAN": {"site_without_the_guest": {"neighbours": "9 Ru at a mean 2.70 Å, 1 C at a mean 2.71 Å and 3 Si at a mean 2.86 Å", "Voronoi_volume_A3": 14.3}, "guest_to_neighbours_A": {"Ru": [2.57, 2.57, 2.57, 2.63, 2.63, 2.63, 2.79, 2.79, 2.79], "C": [2.99], "Si": [3.05, 3.05, 3.05]}, "guest_Voronoi_volume_A3": 14.5, "largest_move_of_the_host_A": 0.12, "guest_Bader_charge_e": 0.23, "guest_Hirshfeld_moment_muB": 0.0, "segregation_energy_eV": -0.67}, "PBEsol": {"guest_Hirshfeld_moment_muB": 0.0}, "RPBE": {"guest_Hirshfeld_moment_muB": 0.0}}, {"form": "in place of Ru, 1.2 Å from the plane", "such_places_per_nm2": 11.84, "r²SCAN": {"site_without_the_guest": {"neighbours": "1 Si at a mean 2.44 Å and 9 Ru at a mean 2.67 Å", "Voronoi_volume_A3": 14.2}, "guest_to_neighbours_A": {"Ru": [2.58, 2.58, 2.59, 2.62, 2.66, 2.71, 2.75, 2.78, 2.79], "Si": [2.66], "C": [3.42, 3.43, 3.95, 4.05]}, "guest_Voronoi_volume_A3": 14.7, "largest_move_of_the_host_A": 0.33, "guest_Bader_charge_e": 0.08, "guest_Hirshfeld_moment_muB": 0.0, "segregation_energy_eV": -0.54}}, {"form": "in place of Ru, 3.2 Å from the plane (the tightest site)", "such_places_per_nm2": 3.95, "r²SCAN": {"site_without_the_guest": {"neighbours": "12 Ru at a mean 2.66 Å", "Voronoi_volume_A3": 13.2}, "guest_to_neighbours_A": {"Ru": [2.6, 2.6, 2.6, 2.62, 2.62, 2.62, 2.7, 2.7, 2.71, 2.73, 2.73, 2.73]}, "guest_Voronoi_volume_A3": 13.4, "largest_move_of_the_host_A": 0.05, "guest_Bader_charge_e": 0.23, "guest_Hirshfeld_moment_muB": 0.0, "segregation_energy_eV": 0.12}}, {"form": "in place of Ru, 3.2 Å from the plane", "such_places_per_nm2": 11.84, "r²SCAN": {"site_without_the_guest": {"neighbours": "12 Ru at a mean 2.66 Å", "Voronoi_volume_A3": 13.4}, "guest_to_neighbours_A": {"Ru": [2.53, 2.63, 2.64, 2.65, 2.65, 2.67, 2.68, 2.69, 2.72, 2.77, 2.77, 2.92]}, "guest_Voronoi_volume_A3": 13.7, "largest_move_of_the_host_A": 0.25, "guest_Bader_charge_e": 0.22, "guest_Hirshfeld_moment_muB": 0.0, "segregation_energy_eV": 0.17}}], "lowest_form": {"segregation_energy_eV": {"r²SCAN": -0.67, "PBEsol": -0.55, "RPBE": -0.64}, "agreement": "The methods agree on the sign. In r²SCAN, PBEsol and RPBE the interface binds the guest. They span 0.12 eV, or 18% of the largest."}, "cohesion": {"method": "The cell is parted between its two materials by 13 Å of vacuum, with a dipole correction, and relaxed. The change in the work of separation is the guest's energy on the faces less that in its lowest form at the interface (Rice and Wang's measure), so a positive one strengthens it and a negative one embrittles it. This is ideal brittle parting, with no plasticity, and it matters only as far as the guest gathers there. r²SCAN relaxed 3 of the potential's forms on the faces. The two materials stay joined at the cell's second interface.", "lab_check": "This sort missed its lab check, of the sign of a guest's effect on adhesion. With the guest in the lowest form that counted on either face, r²SCAN (in some cases r²SCAN+rVV10) had the right sign in 12 of 13 cases where it lowers a measured adhesion, and in 6 of 11 where it raises one (3 of 11 before we found values on oxides' faces unsound, and stopped counting them). With the guest kept on the wire's face those were 9 of 13 and 9 of 11. Most of the measurements are loose, and a bare face can be far more reactive than a real one.", "doubts": ["Some of these results are doubtful; see the notes after them."], "with_the_guest_on_the_face_of_the_wire": {"form": "in place of Ru, in the outermost plane of the face of Ru", "r²SCAN": {"site_without_the_guest": {"neighbours": "9 Ru at a mean 2.66 Å"}, "guest_to_neighbours_A": {"Ru": [2.73, 2.73, 2.73, 2.74, 2.74, 2.74, 2.74, 2.74, 2.74]}, "largest_move_of_the_host_A": 0.04, "guest_Bader_charge_e": 0.02, "guest_Hirshfeld_moment_muB": 0.0, "change_in_work_function_eV": -0.03, "segregation_energy_eV": -1.67}, "PBEsol": {"guest_Hirshfeld_moment_muB": 0.0}, "RPBE": {"guest_Hirshfeld_moment_muB": 0.0}, "change_in_work_of_separation_eV_per_guest": {"r²SCAN": -1.0, "PBEsol": -1.15, "RPBE": -0.91}, "at_this_coverage": {"r²SCAN": {"J_m2": -0.21, "percent_of_the_clean_work": -5.1}}, "agreement": "The methods agree on the sign. In r²SCAN, PBEsol and RPBE it lowers the work of separation of the interface. They span 0.24 eV, or 21% of the largest."}, "with_the_guest_on_the_face_of_the_other_material": {"form": "added, 1.8 Å beyond the outermost plane of the face of SiC", "r²SCAN": {"guest_to_neighbours_A": {"Si": [2.49, 2.49, 2.49], "C": [2.53]}, "largest_move_of_the_host_A": 0.17, "guest_Bader_charge_e": 0.0, "guest_Hirshfeld_moment_muB": 0.24, "change_in_work_function_eV": -0.44, "segregation_energy_eV": -1.42}, "PBEsol": {"guest_Hirshfeld_moment_muB": 0.15}, "RPBE": {"guest_Hirshfeld_moment_muB": 0.19}, "change_in_work_of_separation_eV_per_guest": {"r²SCAN": -0.75, "PBEsol": -1.15, "RPBE": -1.04}, "at_this_coverage": {"r²SCAN": {"J_m2": -0.16, "percent_of_the_clean_work": -3.8}}, "agreement": "The methods agree on the sign. In r²SCAN, PBEsol and RPBE it lowers the work of this parting, which isn't the easiest. They span 0.40 eV, or 35% of the largest."}, "notes_on_the_results": {"doubts": ["In r²SCAN, PBEsol and RPBE, on the faces, the cell without the guest is magnetic, and the guest can change its moments."]}}, "structure": {"about": "The lowest form at the interface, relaxed in r²SCAN, in Å, from the guest outwards. The interface is normal to z.", "cell": [[8.113, 4.684, 0.0], [-8.113, 4.684, 0.0], [0.0, 0.0, 25.065]], "atoms": "Ge 0.00 0.00 0.00; Ru -1.27 -2.23 0.09; Ru -1.29 2.22 0.09; Ru 2.57 0.02 0.09; Ru 0.00 -1.57 -2.11; Ru -1.36 0.79 -2.11; Ru 1.36 0.79 -2.11; Ru 1.38 -2.42 0.05; Ru -2.79 0.02 0.05; Ru 1.41 2.41 0.05; C 0.00 0.00 2.99; Si -0.93 1.60 2.42; Si 1.85 0.00 2.42; Si -0.93 -1.61 2.42; Ru -2.69 -1.56 -2.01; Ru 2.70 -1.54 -2.01; Ru -0.01 3.11 -2.01; Ru 0.00 0.00 -4.15; Si 1.77 3.08 2.38; Si -3.55 -0.01 2.38; Si 1.78 -3.08 2.38; C -2.71 1.56 3.09; C 2.71 1.56 3.09; C 0.00 3.12 3.09; C 0.00 -3.13 3.09; C -2.71 -1.56 3.09; C 2.70 -1.57 3.09; Ru 4.06 0.78 -1.99; Ru -4.07 0.79 -2.02; Ru 4.07 -2.29 0.06; Ru 4.09 2.31 0.06; Si 0.00 0.00 4.90; Ru -1.36 -2.36 -4.14; Ru 1.37 -2.34 -4.15; Ru -2.71 -0.01 -4.15; Ru -1.36 2.36 -4.14; Ru 2.72 0.00 -4.14; Ru 1.35 2.36 -4.15; Si 4.47 -1.61 2.38; Si 4.48 1.61 2.38; Ru -5.41 0.00 0.12; Ru 5.41 0.00 0.19; C 0.90 1.55 5.55; C -1.79 0.00 5.55; C 0.90 -1.56 5.55; Si -2.71 1.56 4.95; Si 2.71 1.56 4.95; Si 0.00 3.12 4.95; Si 0.00 -3.13 4.95; Si -2.71 -1.56 4.95; Si 2.70 -1.57 4.95; Ru -5.40 -1.55 -2.02; Ru 5.41 -1.56 -1.99; C 5.41 0.00 2.92; C -5.41 0.00 2.93; Ru -4.05 -2.34 -4.12; Ru 0.00 -4.68 -4.12; Ru 4.06 -2.34 -4.12; Ru 0.00 -1.57 -6.28; Ru -1.36 0.79 -6.28; Ru 1.36 0.78 -6.28; C -1.81 3.13 5.54; C 3.62 0.00 5.54; C -1.81 -3.14 5.54; Ru 5.41 0.00 -4.11; Ru -5.41 0.00 -4.13; Ru -2.71 -1.56 -6.26; Ru 2.71 -1.56 -6.26; Ru 0.00 3.13 -6.26; Ru 6.76 0.78 -1.99; Ru -6.76 0.77 -2.02; Si 5.41 0.00 4.88; Si -5.41 0.00 4.89; C -4.51 1.55 5.55; C -4.51 -1.55 5.55; Ru -4.06 0.78 -6.28; Ru 4.06 0.78 -6.28; Si 0.90 1.55 7.43; Si -1.79 0.00 7.43; Si 0.90 -1.56 7.43; Si 7.27 -0.01 2.38; Ru 8.06 -0.01 0.06; C -0.91 1.58 8.05; C 1.82 0.00 8.05; C -0.91 -1.58 8.05; Si -1.81 3.13 7.43; Si 3.62 0.00 7.43; Si -1.81 -3.13 7.43; Ru 0.00 0.00 -8.38; Ru 5.41 -1.56 -6.27; Ru -5.40 -1.56 -6.28; C 1.79 3.11 8.05; C -3.59 0.00 8.05; C 1.80 -3.11 8.05; Si -4.51 1.55 7.43; Si -4.51 -1.55 7.43; Ru -1.35 2.34 -8.41; Ru 2.70 0.00 -8.41; Ru -1.35 -2.34 -8.41; Ru 1.35 -2.34 -8.41; Ru -2.70 0.00 -8.42; Ru 1.35 2.34 -8.42; C -7.20 0.00 5.55; Ru 6.76 0.78 -6.28; Ru -6.76 0.78 -6.28; C 4.50 -1.58 8.04; C 4.50 1.58 8.04; Ru -4.05 -2.34 -8.41; Ru 0.00 4.68 -8.41; Ru 4.06 -2.34 -8.41; Ru -5.41 0.00 -8.40; Ru 5.41 0.00 -8.40; Si -0.90 1.55 9.94; Si -0.89 -1.55 9.94; Si 1.79 0.00 9.94; Si -7.20 0.00 7.43; C 0.00 0.00 10.41; Si -3.61 0.00 9.94; Si 1.81 3.13 9.94; Si 1.81 -3.13 9.94; Ru 0.00 -1.57 -10.54; Ru -1.36 0.78 -10.54; Ru 1.36 0.79 -10.54; C 7.23 0.00 8.04; Ru -2.70 -1.56 -10.53; Ru 0.00 3.12 -10.53; Ru 2.70 -1.56 -10.53; Si 4.51 1.55 9.94; Si 4.52 -1.56 9.94; C -2.70 1.56 10.59; C 0.00 -3.12 10.59; C 2.71 1.56 10.59; C 0.00 3.12 10.62; C -2.70 -1.56 10.62; C 2.70 -1.56 10.62; Ru -2.70 3.11 -10.53; Ru -1.34 -3.90 -10.53; Ru 4.05 0.78 -10.53; Ru -4.05 0.79 -10.53; Ru 2.71 3.11 -10.53; Ru 1.34 -3.90 -10.53; C -5.41 0.00 10.41; C 5.41 0.00 10.41; Si 7.20 0.00 9.94; Ru 0.00 0.00 12.51; Ru -1.35 2.33 12.45; Ru 2.70 0.00 12.45; Ru -1.35 -2.34 12.45; Ru 1.36 2.34 12.45; Ru -2.71 0.00 12.45; Ru 1.35 -2.35 12.45; Ru -4.05 2.34 12.45; Ru 4.06 2.33 12.45; Ru -5.41 0.00 12.51; Ru 5.41 0.00 12.51; Ru 8.11 0.00 12.45"}, "run_times": ["relaxations with the learned potential PET-MAD, which propose the guest's sites, 3 runs (96 to 156 atoms): 141 to 214 s each on 16 vCPUs (AMD EPYC, Intel Xeon).", "r²SCAN relaxation, 9 runs (96 to 156 atoms): 79 to 2,340 s each on 8 vCPUs (AMD EPYC, Intel Xeon).", "r²SCAN single point, with a search for lower electronic states, in the DFT code, 2 runs (96 atoms): 659 to 893 s each on 8 vCPUs (AMD EPYC).", "PBEsol stresses of the perfect crystal, for its lattice, in the DFT code (2 atoms): 13 s on 16 vCPUs (AMD EPYC).", "PBEsol single point, with a search for lower electronic states, in the DFT code, 2 runs (96 atoms): 377 to 494 s each on 8 vCPUs (AMD EPYC, Intel Xeon).", "RPBE stresses of the perfect crystal, for its lattice, in the DFT code (2 atoms): 13 s on 16 vCPUs (AMD EPYC).", "RPBE single point, with a search for lower electronic states, in the DFT code, 2 runs (96 atoms): 478 to 2,281 s each on 8 vCPUs (AMD EPYC, Intel Xeon).", "r²SCAN single point, with a search for lower electronic states, in the DFT code, 2 runs (156 atoms): 695 to 983 s each on 16 vCPUs (AMD EPYC).", "r²SCAN single point, with a search for lower electronic states, in the DFT code, 5 runs (156 to 157 atoms): 45 to 131 s each on one H100.", "PBEsol single point, with a search for lower electronic states, in the DFT code, 3 runs (156 to 157 atoms): 22 to 68 s each on one H100.", "PBEsol single point, with a search for lower electronic states, in the DFT code (156 atoms): 613 s on 16 vCPUs (Intel Xeon).", "RPBE single point, with a search for lower electronic states, in the DFT code, 3 runs (156 to 157 atoms): 28 to 105 s each on one H100.", "RPBE single point, with a search for lower electronic states, in the DFT code (156 atoms): 522 s on 16 vCPUs (AMD EPYC).", "r²SCAN relaxation (156 atoms): 30 s on one H200.", "r²SCAN relaxation, 4 runs (156 to 157 atoms): 25 to 36 s each on one H100.", "r²SCAN single point, with a search for lower electronic states, in the DFT code (156 atoms): 143 s on one H200.", "PBEsol single point, with a search for lower electronic states, in the DFT code (156 atoms): 67 s on one H200.", "RPBE single point, with a search for lower electronic states, in the DFT code (156 atoms): 71 s on one H200."]}